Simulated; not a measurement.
{"formula": "MgZnSe2", "space_group": "Cm", "property": "infrared spectrum", "method": {"name": "r²SCAN+rVV10, from the harmonic vibrations at Γ and the Born charges, with the response to a field in r²SCAN", "program": "dft", "known_error": "In our tests of r²SCAN on 200 measured infrared and Raman lines of 41 crystals, half of the frequencies were within 1.6% and nine in ten within 7%, soft ones worst, but no intensity was compared with a measurement."}, "notes": ["By symmetry, the optical modes are 14A′ + 7A″, seen in both Raman and infrared spectra.", "Only a few kinds of bond are examined in naming a mode's motion, so it may also stretch others.", "The lines are at their harmonic, transverse frequencies. Stability away from Γ wasn't calculated. Intensities are areas, averaged over directions and for a mole of the formula as it's written. A relative one has the largest as 100. Brackets give the direction of the field that is absorbed. Only the main shares of the kinetic energy are given.", "The remaining notes are on the crystal's structure and ground state.", "The gap in r²SCAN+rVV10 is typically 20 to 30% too narrow, by our tests."], "structure": {"cell": {"a": 13.558, "b": 4.078, "c": 7.106, "beta": 99.82}, "sites": [["Mg", "2a", 0, 0, 0], ["Mg", "2a", 0.2461, 0, 0.7402], ["Zn", "2a", 0.4944, 0, 0.492], ["Zn", "2a", 0.7483, 0, 0.2495], ["Se", "2a", 0.1913, 0, 0.0683], ["Se", "2a", 0.4371, 0, 0.8005], ["Se", "2a", 0.6781, 0, 0.5452], ["Se", "2a", 0.932, 0, 0.3161]], "relaxed_in": "r²SCAN+rVV10", "starting_structure": "a calculated one from the Alexandria database"}, "values": {"infrared_active_lines": 21, "strongest_line_cm-1": 301, "its_intensity_km_per_mol": 205, "total_intensity_km_per_mol": 918, "highest_polar_longitudinal_frequency_cm-1": 340, "lines": [{"frequency_cm-1": 53, "symmetry": "A″ (∥ b)", "relative_intensity": 0, "raman_active": true, "kinetic_energy": "Se 60%, Zn 30%"}, {"frequency_cm-1": 54, "symmetry": "A′ (⊥ b)", "relative_intensity": 0, "raman_active": true, "kinetic_energy": "Se 60%, Zn 30%"}, {"frequency_cm-1": 68, "symmetry": "A″ (∥ b)", "relative_intensity": 0, "raman_active": true, "kinetic_energy": "Se 59%, Zn 28%"}, {"frequency_cm-1": 70, "symmetry": "A″ (∥ b)", "relative_intensity": 0, "raman_active": true, "kinetic_energy": "Se 63%, Zn 21%, Mg 16%"}, {"frequency_cm-1": 93, "symmetry": "A′ (⊥ b)", "relative_intensity": 1, "raman_active": true, "kinetic_energy": "Se 57%, Zn 29%"}, {"frequency_cm-1": 94, "symmetry": "A′ (⊥ b)", "relative_intensity": 0, "raman_active": true, "kinetic_energy": "Se 53%, Zn 36%"}, {"frequency_cm-1": 159, "symmetry": "A′ (⊥ b)", "relative_intensity": 1, "raman_active": true, "kinetic_energy": "Se 74%, Zn 24%"}, {"frequency_cm-1": 160, "symmetry": "A′ (⊥ b)", "relative_intensity": 1, "raman_active": true, "kinetic_energy": "Se 77%, Zn 19%"}, {"frequency_cm-1": 176, "symmetry": "A′ (⊥ b)", "relative_intensity": 1, "raman_active": true, "kinetic_energy": "Se 81%, Zn 15%"}, {"frequency_cm-1": 196, "symmetry": "A″ (∥ b)", "relative_intensity": 48, "raman_active": true, "kinetic_energy": "Se 51%, Zn 49%", "motion": "stretches Zn–Se"}, {"frequency_cm-1": 199, "symmetry": "A″ (∥ b)", "relative_intensity": 10, "raman_active": true, "kinetic_energy": "Se 55%, Zn 45%", "motion": "stretches Zn–Se"}, {"frequency_cm-1": 202, "symmetry": "A′ (⊥ b)", "relative_intensity": 47, "raman_active": true, "kinetic_energy": "Zn 57%, Se 42%", "motion": "stretches Zn–Se"}, {"frequency_cm-1": 205, "symmetry": "A′ (⊥ b)", "relative_intensity": 1, "raman_active": true, "kinetic_energy": "Se 50%, Zn 50%", "motion": "stretches Zn–Se"}, {"frequency_cm-1": 209, "symmetry": "A′ (⊥ b)", "relative_intensity": 49, "raman_active": true, "kinetic_energy": "Se 57%, Zn 43%", "motion": "stretches Zn–Se"}, {"frequency_cm-1": 212, "symmetry": "A′ (⊥ b)", "relative_intensity": 7, "raman_active": true, "kinetic_energy": "Se 58%, Zn 42%", "motion": "stretches Zn–Se"}, {"frequency_cm-1": 282, "symmetry": "A′ (⊥ b)", "relative_intensity": 78, "raman_active": true, "kinetic_energy": "Mg 77%, Se 23%", "motion": "stretches Mg–Se"}, {"frequency_cm-1": 284, "symmetry": "A″ (∥ b)", "relative_intensity": 19, "raman_active": true, "kinetic_energy": "Mg 76%, Se 24%", "motion": "stretches Mg–Se"}, {"frequency_cm-1": 286, "symmetry": "A″ (∥ b)", "relative_intensity": 67, "raman_active": true, "kinetic_energy": "Mg 75%, Se 24%", "motion": "stretches Mg–Se"}, {"frequency_cm-1": 289, "symmetry": "A′ (⊥ b)", "relative_intensity": 17, "raman_active": true, "kinetic_energy": "Mg 84%, Se 15%", "motion": "stretches Mg–Se"}, {"frequency_cm-1": 301, "symmetry": "A′ (⊥ b)", "relative_intensity": 100, "raman_active": true, "kinetic_energy": "Mg 85%", "motion": "stretches Mg–Se"}, {"frequency_cm-1": 309, "symmetry": "A′ (⊥ b)", "relative_intensity": 1, "raman_active": true, "kinetic_energy": "Mg 89%", "motion": "stretches Mg–Se"}]}, "ground_state": {"method": "r²SCAN+rVV10", "program": "dft", "energy_above_hull_meV_per_atom": 26, "magnetic_order": "none"}, "notes_on_the_results": {"notes": ["The Born charges, as means over directions and each element's atoms, are 1.92 for Mg, 2.02 for Zn and −1.97 for Se."]}, "run_times": {"this_property": ["r²SCAN+rVV10 finite-difference Γ-point phonons with their ground state (8 atoms, 80 k-points): 85 s on 16 vCPUs (AMD EPYC).", "r²SCAN DFPT permittivity and Born charges with their ground state (8 atoms, 80 k-points, further k-points of its own for the field's response): 27 s on 16 vCPUs (AMD EPYC).", "Together these used 30 vCPU-minutes."]}}